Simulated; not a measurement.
{"series": "on amorphous SiO₂ with 4.1 OH per nm²: first M(OMe)₃ binds at O–H and loses OMe as MeOH; and in this step the grafted group loses OMe as MeOH to another O–H", "what_changes": "the central atom M", "about": "These values are gathered from the members' own records, and the series may have further members that aren't given here. A pair of members is compared in the methods that have both. The methods disagree on it if two put it in opposite orders, each by more than any stated margin, and it's otherwise too close to tell if one is within that margin. Signs are counted likewise. A percentage is null where the mean size is within the margin. Agreement between methods doesn't show that they're right.", "quantities": [{"quantity": "the barrier from the lowest earlier minimum on the surface to the saddle, in eV", "methods_and_checks": ["Plane-wave PAW DFT on slabs in VASP 6.6.1, with no zero-point terms. A learned potential proposed the structures, r²SCAN+rVV10 converged them, and any other method is a single point on those. This sort of step missed our check against measurements. Against 4 measured apparent activation energies, of silanes with silica's OH and of water with Al–CH₃, with zero-point terms added, r²SCAN+rVV10 was off by 0.27 eV on average (31% of their mean size), and too low in 2. On the same structures the error was 0.26 eV (30%) in HSE06-D3(BJ), 0.28 eV (33%) in rev-vdW-DF2, 0.48 eV (56%) in RPBE. Of 5 differences over 0.3 eV between those cases, r²SCAN+rVV10 had the right sign in 3, and was off by 0.45 eV (55%) on average. One reference was measured in supercritical CO₂, and one is our slope through two measured rates. No barrier of a metal precursor, or on a nitride, was checked. As a rough test of energies, one molecule's ligand exchanges in r²SCAN+rVV10 released this share of a whole cycle's measured heat, which includes the film's condensation: 72% for Al₂O₃. These checks, and any counts of repeated searches, are from calculations in our DFT code, another code. On our DFT code's structures for 81 cases, VASP's barriers and energies differed from that code's by a mean 0.016 eV in r²SCAN+rVV10 (1.4% of their mean size), by 0.009 eV or less in HSE06-D3(BJ) and RPBE (under 1%), and by 0.031 eV in rev-vdW-DF2 (3%). In the 38 quickest of 64 cases that were repeated whole, r²SCAN+rVV10's values differed by a median 0.013 eV (1%). But three of those searches ended with another path or site, and had values up to fourfold, or 1.5 eV, apart. RPBE has no dispersion term, so can put a state that dispersion binds, as it does a large adsorbed molecule, far too high. The methods' agreement is therefore also counted without it. A value “on a cluster” is a hybrid's on the slab, corrected to the named method on a cluster that is cut from it, and so isn't independent of that hybrid's."], "members": [{"member": "Al", "note": "Its first exchange was kept to paired silanols, and so may be at another site than that exchange's own record has. It lies at whichever site of one amorphous patch its own search chose, so a difference from another member can be that of their sites.", "r²SCAN+rVV10": 0.11, "CCSD(T) on a cluster": 0.23, "HSE06-D3(BJ)": 0.14, "rev-vdW-DF2": 0.08, "RPBE": 0.1, "ωB97M-V on a cluster": 0.23}, {"member": "B", "note": "Its first exchange was kept to paired silanols, and so may be at another site than that exchange's own record has. It lies at whichever site of one amorphous patch its own search chose, so a difference from another member can be that of their sites.", "r²SCAN+rVV10": 0.85, "CCSD(T) on a cluster": 0.98, "HSE06-D3(BJ)": 0.92, "rev-vdW-DF2": 0.81, "RPBE": 0.9, "ωB97M-V on a cluster": 0.98}], "agreement": {"margin": 0.03, "all methods but CCSD(T) on a cluster and RPBE and ωB97M-V on a cluster": {"on_each_member's_sign": {"agree": 2, "disagree": 0}, "on_each_pair's_order": {"agree": 1, "disagree": 0}}, "all methods": {"on_each_member's_sign": {"agree": 2, "disagree": 0}, "on_each_pair's_order": {"agree": 1, "disagree": 0}}, "HSE06-D3(BJ) against r²SCAN+rVV10": {"on_each_member's_sign": {"agree": 2, "disagree": 0}, "on_each_pair's_order": {"agree": 1, "disagree": 0}, "mean_difference": 0.05, "mean_absolute_difference_as_percent_of_the_mean_size": 10.4, "mean_absolute_difference_in_changes_between_members_as_percent_of_their_mean_size": 5.4}, "rev-vdW-DF2 against r²SCAN+rVV10": {"on_each_member's_sign": {"agree": 2, "disagree": 0}, "on_each_pair's_order": {"agree": 1, "disagree": 0}, "mean_difference": -0.035, "mean_absolute_difference_as_percent_of_the_mean_size": 7.3, "mean_absolute_difference_in_changes_between_members_as_percent_of_their_mean_size": 1.4}, "CCSD(T) on a cluster against r²SCAN+rVV10": {"on_each_member's_sign": {"agree": 2, "disagree": 0}, "on_each_pair's_order": {"agree": 1, "disagree": 0}, "mean_difference": 0.125, "mean_absolute_difference_as_percent_of_the_mean_size": 26.0, "mean_absolute_difference_in_changes_between_members_as_percent_of_their_mean_size": 1.4}, "RPBE against r²SCAN+rVV10": {"on_each_member's_sign": {"agree": 2, "disagree": 0}, "on_each_pair's_order": {"agree": 1, "disagree": 0}, "mean_difference": 0.02, "mean_absolute_difference_as_percent_of_the_mean_size": 6.3, "mean_absolute_difference_in_changes_between_members_as_percent_of_their_mean_size": 8.1}, "ωB97M-V on a cluster against r²SCAN+rVV10": {"on_each_member's_sign": {"agree": 2, "disagree": 0}, "on_each_pair's_order": {"agree": 1, "disagree": 0}, "mean_difference": 0.125, "mean_absolute_difference_as_percent_of_the_mean_size": 26.0, "mean_absolute_difference_in_changes_between_members_as_percent_of_their_mean_size": 1.4}}}, {"quantity": "the largest rise on the whole way from the reactants to the products, any desorption included, in eV", "methods_and_checks": ["Plane-wave PAW DFT on slabs in VASP 6.6.1, with no zero-point terms. A learned potential proposed the structures, r²SCAN+rVV10 converged them, and any other method is a single point on those. This sort of step missed our check against measurements. Against 4 measured apparent activation energies, of silanes with silica's OH and of water with Al–CH₃, with zero-point terms added, r²SCAN+rVV10 was off by 0.27 eV on average (31% of their mean size), and too low in 2. On the same structures the error was 0.26 eV (30%) in HSE06-D3(BJ), 0.28 eV (33%) in rev-vdW-DF2, 0.48 eV (56%) in RPBE. Of 5 differences over 0.3 eV between those cases, r²SCAN+rVV10 had the right sign in 3, and was off by 0.45 eV (55%) on average. One reference was measured in supercritical CO₂, and one is our slope through two measured rates. No barrier of a metal precursor, or on a nitride, was checked. As a rough test of energies, one molecule's ligand exchanges in r²SCAN+rVV10 released this share of a whole cycle's measured heat, which includes the film's condensation: 72% for Al₂O₃. These checks, and any counts of repeated searches, are from calculations in our DFT code, another code. On our DFT code's structures for 81 cases, VASP's barriers and energies differed from that code's by a mean 0.016 eV in r²SCAN+rVV10 (1.4% of their mean size), by 0.009 eV or less in HSE06-D3(BJ) and RPBE (under 1%), and by 0.031 eV in rev-vdW-DF2 (3%). In the 38 quickest of 64 cases that were repeated whole, r²SCAN+rVV10's values differed by a median 0.013 eV (1%). But three of those searches ended with another path or site, and had values up to fourfold, or 1.5 eV, apart. RPBE has no dispersion term, so can put a state that dispersion binds, as it does a large adsorbed molecule, far too high. The methods' agreement is therefore also counted without it. A value “on a cluster” is a hybrid's on the slab, corrected to the named method on a cluster that is cut from it, and so isn't independent of that hybrid's."], "members": [{"member": "Al", "note": "Its first exchange was kept to paired silanols, and so may be at another site than that exchange's own record has. It lies at whichever site of one amorphous patch its own search chose, so a difference from another member can be that of their sites.", "r²SCAN+rVV10": 1.78, "CCSD(T) on a cluster": 1.7, "HSE06-D3(BJ)": 1.7, "rev-vdW-DF2": 1.64, "RPBE": 1.35, "ωB97M-V on a cluster": 1.67}, {"member": "B", "note": "Its first exchange was kept to paired silanols, and so may be at another site than that exchange's own record has. It lies at whichever site of one amorphous patch its own search chose, so a difference from another member can be that of their sites.", "r²SCAN+rVV10": 0.91, "CCSD(T) on a cluster": 0.98, "HSE06-D3(BJ)": 0.92, "rev-vdW-DF2": 0.88, "RPBE": 0.9, "ωB97M-V on a cluster": 0.98}], "agreement": {"margin": 0.03, "all methods but CCSD(T) on a cluster and RPBE and ωB97M-V on a cluster": {"on_each_member's_sign": {"agree": 2, "disagree": 0}, "on_each_pair's_order": {"agree": 1, "disagree": 0}}, "all methods": {"on_each_member's_sign": {"agree": 2, "disagree": 0}, "on_each_pair's_order": {"agree": 1, "disagree": 0}}, "HSE06-D3(BJ) against r²SCAN+rVV10": {"on_each_member's_sign": {"agree": 2, "disagree": 0}, "on_each_pair's_order": {"agree": 1, "disagree": 0}, "mean_difference": -0.035, "mean_absolute_difference_as_percent_of_the_mean_size": 3.3, "mean_absolute_difference_in_changes_between_members_as_percent_of_their_mean_size": 10.3}, "rev-vdW-DF2 against r²SCAN+rVV10": {"on_each_member's_sign": {"agree": 2, "disagree": 0}, "on_each_pair's_order": {"agree": 1, "disagree": 0}, "mean_difference": -0.085, "mean_absolute_difference_as_percent_of_the_mean_size": 6.3, "mean_absolute_difference_in_changes_between_members_as_percent_of_their_mean_size": 12.6}, "CCSD(T) on a cluster against r²SCAN+rVV10": {"on_each_member's_sign": {"agree": 2, "disagree": 0}, "on_each_pair's_order": {"agree": 1, "disagree": 0}, "mean_difference": -0.005, "mean_absolute_difference_as_percent_of_the_mean_size": 5.6, "mean_absolute_difference_in_changes_between_members_as_percent_of_their_mean_size": 17.2}, "RPBE against r²SCAN+rVV10": {"on_each_member's_sign": {"agree": 2, "disagree": 0}, "on_each_pair's_order": {"agree": 1, "disagree": 0}, "mean_difference": -0.22, "mean_absolute_difference_as_percent_of_the_mean_size": 16.4, "mean_absolute_difference_in_changes_between_members_as_percent_of_their_mean_size": 48.3}, "ωB97M-V on a cluster against r²SCAN+rVV10": {"on_each_member's_sign": {"agree": 2, "disagree": 0}, "on_each_pair's_order": {"agree": 1, "disagree": 0}, "mean_difference": -0.02, "mean_absolute_difference_as_percent_of_the_mean_size": 6.7, "mean_absolute_difference_in_changes_between_members_as_percent_of_their_mean_size": 20.7}}}, {"quantity": "the reaction energy, in eV", "methods_and_checks": ["Plane-wave PAW DFT on slabs in VASP 6.6.1, with no zero-point terms. A learned potential proposed the structures, r²SCAN+rVV10 converged them, and any other method is a single point on those. This sort of step missed our check against measurements. Against 4 measured apparent activation energies, of silanes with silica's OH and of water with Al–CH₃, with zero-point terms added, r²SCAN+rVV10 was off by 0.27 eV on average (31% of their mean size), and too low in 2. On the same structures the error was 0.26 eV (30%) in HSE06-D3(BJ), 0.28 eV (33%) in rev-vdW-DF2, 0.48 eV (56%) in RPBE. Of 5 differences over 0.3 eV between those cases, r²SCAN+rVV10 had the right sign in 3, and was off by 0.45 eV (55%) on average. One reference was measured in supercritical CO₂, and one is our slope through two measured rates. No barrier of a metal precursor, or on a nitride, was checked. As a rough test of energies, one molecule's ligand exchanges in r²SCAN+rVV10 released this share of a whole cycle's measured heat, which includes the film's condensation: 72% for Al₂O₃. These checks, and any counts of repeated searches, are from calculations in our DFT code, another code. On our DFT code's structures for 81 cases, VASP's barriers and energies differed from that code's by a mean 0.016 eV in r²SCAN+rVV10 (1.4% of their mean size), by 0.009 eV or less in HSE06-D3(BJ) and RPBE (under 1%), and by 0.031 eV in rev-vdW-DF2 (3%). In the 38 quickest of 64 cases that were repeated whole, r²SCAN+rVV10's values differed by a median 0.013 eV (1%). But three of those searches ended with another path or site, and had values up to fourfold, or 1.5 eV, apart. RPBE has no dispersion term, so can put a state that dispersion binds, as it does a large adsorbed molecule, far too high. The methods' agreement is therefore also counted without it. A value “on a cluster” is a hybrid's on the slab, corrected to the named method on a cluster that is cut from it, and so isn't independent of that hybrid's."], "members": [{"member": "Al", "note": "Its first exchange was kept to paired silanols, and so may be at another site than that exchange's own record has. It lies at whichever site of one amorphous patch its own search chose, so a difference from another member can be that of their sites.", "r²SCAN+rVV10": 1.34, "HSE06-D3(BJ)": 1.36, "rev-vdW-DF2": 1.27, "RPBE": 1.11}, {"member": "B", "note": "Its first exchange was kept to paired silanols, and so may be at another site than that exchange's own record has. It lies at whichever site of one amorphous patch its own search chose, so a difference from another member can be that of their sites.", "r²SCAN+rVV10": 0.91, "CCSD(T) on a cluster": 0.82, "HSE06-D3(BJ)": 0.85, "rev-vdW-DF2": 0.88, "RPBE": 0.23, "ωB97M-V on a cluster": 0.83}], "agreement": {"margin": 0.03, "all methods but RPBE and CCSD(T) on a cluster and ωB97M-V on a cluster": {"on_each_member's_sign": {"agree": 2, "disagree": 0}, "on_each_pair's_order": {"agree": 1, "disagree": 0}}, "all methods": {"on_each_member's_sign": {"agree": 2, "disagree": 0}, "on_each_pair's_order": {"agree": 1, "disagree": 0}}, "HSE06-D3(BJ) against r²SCAN+rVV10": {"on_each_member's_sign": {"agree": 2, "disagree": 0}, "on_each_pair's_order": {"agree": 1, "disagree": 0}, "mean_difference": -0.02, "mean_absolute_difference_as_percent_of_the_mean_size": 3.6, "mean_absolute_difference_in_changes_between_members_as_percent_of_their_mean_size": 18.6}, "rev-vdW-DF2 against r²SCAN+rVV10": {"on_each_member's_sign": {"agree": 2, "disagree": 0}, "on_each_pair's_order": {"agree": 1, "disagree": 0}, "mean_difference": -0.05, "mean_absolute_difference_as_percent_of_the_mean_size": 4.4, "mean_absolute_difference_in_changes_between_members_as_percent_of_their_mean_size": 9.3}, "RPBE against r²SCAN+rVV10": {"on_each_member's_sign": {"agree": 2, "disagree": 0}, "on_each_pair's_order": {"agree": 1, "disagree": 0}, "mean_difference": -0.455, "mean_absolute_difference_as_percent_of_the_mean_size": 40.4, "mean_absolute_difference_in_changes_between_members_as_percent_of_their_mean_size": 104.7}}}]}